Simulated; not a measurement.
{"formula": "Pd7InSb2As2", "space_group": "I4/mmm", "property": "Mössbauer parameters", "of": {"nucleus": "121Sb"}, "method": {"name": "r²SCAN", "program": "dft", "known_error": "In our tests its isomer shifts missed 16 measured ones by 0.5 mm/s on average, and its quadrupole couplings missed 83 measured ones of various elements, three of them Sb's, by 10% in the median."}, "notes": ["The parameters are for atoms at rest. Velocities are for the γ ray of 37.13 keV. The coupling is eQVzz, for the ground level's tabulated quadrupole moment Q of −543 mb (Stone, IAEA, INDC(NDS)-0833, 2021).", "The isomer shift is against InSb, from the density at the nucleus by a straight line that is fitted to the measured shifts of 16 sites. In our tests that line put InSb itself at +0.47 mm/s, and not at zero. How well it ranks similar crystals hasn't been tested.", "Spin–orbit coupling is left out, which can move the gradients at and beside In and Sb. In our tests it moved some heavy elements' by next to nothing, and Bi's in Bi₂Se₃ by over half."], "structure": {"cell": {"a": 3.906, "c": 30.44}, "sites": [["Pd", "2a", 0, 0, 0], ["Pd", "4e", 0, 0, 0.1983], ["Pd", "8g", 0, 0.5, 0.0692], ["In", "2b", 0, 0, 0.5], ["Sb", "4e", 0, 0, 0.2862], ["As", "4e", 0, 0, 0.1172]], "relaxed_in": "r²SCAN", "starting_structure": "a calculated one from the Alexandria database"}, "values": {"sites": {"Sb": {"isomer_shift_mm_per_s": -1.66, "quadrupole_coupling_mm_per_s": 3.55, "Vzz_1e21_V_per_m2": -8.11, "asymmetry": 0, "Vzz_axis": "along c (towards a neighbouring Pd)"}}}, "ground_state": {"method": "r²SCAN", "program": "dft", "energy_above_hull_meV_per_atom": 70, "magnetic_order": "none"}, "notes_on_the_results": {"notes": ["By Löwdin's projections, Sb's valence shell holds 1.76 s and 3.18 p electrons, of which the p orbital along the axis of Vzz holds 1.08 electrons, and the two across it 1.05 each on average. These counts move charge from anions to cations, so they compare only between sites with like neighbours, and to about 0.03 electron. In our tests an imbalance of under 0.2 electron followed the gradient poorly. In a few test crystals an s electron was worth about −19 mm/s of shift, and a p electron +1."]}, "run_times": {"this_property": ["r²SCAN single point with electric field gradients (12 atoms, 1,024 k-points): 28 s on 16 vCPUs (Intel Xeon).", "r²SCAN single point with electric field gradients (12 atoms, 400 k-points): 19 s on 4 vCPUs (AMD EPYC).", "r²SCAN single point (12 atoms, 400 k-points): 28 s on 4 vCPUs (AMD EPYC).", "Together these used 11 vCPU-minutes."]}}